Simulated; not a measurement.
{"formula": "Zr4MoAu3", "space_group": "P4/mmm", "property": "Bader charges", "method": {"name": "r²SCAN, with Bader's analysis of the density", "program": "our DFT code", "known_error": "In our tests on over 100 crystals, our DFT code's and VASP's mean charges of an element differed by 0.01 e in the median, and by about 0.3 e at most, in perchlorates, where our DFT code's match a calculation with all the electrons."}, "notes": ["Sites are numbered by element in the order of the structure's list, and are given only where an element's atoms differ by 0.05 e or more.", "A Bader charge is not an oxidation state: in a salt it's usually smaller, and in an alloy it also counts how the atoms share the space.", "Our own script averages the atoms' charges, and gives any maximum of the density on a bond between two like atoms of a non-metal or metalloid to those atoms.", "Electrons between the atoms, as in an electride, count as an atom's unless the density has a maximum there.", "The values leave out spin–orbit coupling.", "The remaining notes are on the crystal's structure and ground state.", "r²SCAN can give a metal moments that are too large, or that the real one lacks, and can choose the wrong order."], "caution": "The crystal's structure or ground state is in some doubt; see the notes after the results.", "values": {"mean_charges_e": {"Zr": 1.44, "Mo": -1.15, "Au": -1.53}, "charges_of_unlike_sites_e": {"Zr1": 1.32, "Zr2": 1.56}, "mean_basin_volumes_Å3": {"Zr": 14.8, "Mo": 21.9, "Au": 25.2}}, "structure": {"cell": {"a": 3.366, "c": 13.855}, "sites": [["Zr", "2g", 0, 0, 0.1142], ["Zr", "2g", 0, 0, 0.3712], ["Mo", "1c", 0.5, 0.5, 0], ["Au", "1d", 0.5, 0.5, 0.5], ["Au", "2h", 0.5, 0.5, 0.2403]], "relaxed_in": "r²SCAN", "starting_structure": "a calculated one from the Alexandria database"}, "ground_state": {"method": "r²SCAN", "program": "our DFT code", "energy_above_hull_meV_per_atom": 53, "magnetic_order": "antiferromagnetic", "kind_of_order_is_decided_in_this_method": false}, "notes_on_the_results": {"notes": ["The remaining notes are on the crystal's structure and ground state.", "The magnetic order is undecided, since the lowest states are too close to rank with confidence."]}, "run_times": {"this_property": ["Our DFT code, r²SCAN single point with Bader charges (16 atoms, 288 k-points, spin-polarised): 42 s on 16 vCPUs (AMD EPYC)."]}}